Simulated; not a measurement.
{"formula": "Am4Zr3O12", "space_group": "P-1", "property": "orbital make-up of the electronic states", "method": {"name": "r²SCAN, with Löwdin's projections of the states", "program": "our DFT code", "known_error": "In our tests on 61 crystals, our DFT code and VASP agreed within 0.05 eV on a centre and 1 point on a share nine times in ten, but another choice of orbitals often changes a share by 10 to 60% of itself, and typically moves a centre by 0.1 eV, or by 0.3 for an early metal's d and 0.7 for a metal's p."}, "notes": ["Our DFT code projects the states on free atoms' orbitals, made orthogonal by Löwdin's method, and our own script averages over energy, so counts and shares are approximate.", "A shell's centre is the mean energy of the middle 80% of its filled states, over all its element's atoms, and its marks are the means around their 10% and 90% points. Its count includes its share of the bonds, so a formally empty shell has one too.", "What a shell has below the lowest energy that is counted, as in the 2s bands of N, O and F, is left out, so its count can be short.", "Energies are from the valence-band top, and states are counted down to −12 eV. A shell may have gaps between its marks, so its centre is a mean and needn't be a level. Weight in a distant band can pull a mark far out, and the centre too.", "In reality the 5f states of Am are much changed by spin–orbit coupling and by correlation, which are left out, so their figures are only a rough guide.", "The shares of the highest filled and the lowest empty state are means over any states that are degenerate with them. Those within 0.3 eV can differ, since a flatter band nearby can outweigh that state.", "The rest of the states lies in shells that aren't named, such as most elements' outer s, or in no orbital, as between the atoms. Most metals' empty p shells aren't projected on, so their neighbours' counts and shares take in part of that weight.", "The d shell of Am is wide enough to take in part of the neighbours' states, so its weight in the filled states can be too high.", "The remaining notes are on the crystal's structure and ground state.", "Nearly all the compounds of Am from which the hull is built are copies of like elements' compounds, so a missing competing phase is likelier than usual.", "A partly filled 5f shell has several states in r²SCAN, and a calculation can end in one that is up to 0.1 eV per atom above the lowest, with another gap and another ranking of the magnetic orders. In our tests against measurement, r²SCAN bound trivalent americium too weakly, by about 0.8 eV for each Am atom, and tetravalent by 0.4. So it can make americium divalent where it really isn't.", "The ground state's moments on americium are the spins alone, without the orbital moments that spin–orbit coupling brings. In trivalent americium, the usual kind, the orbital moment cancels the spin, so americium may really have no moment.", "r²SCAN puts the filled 5f levels of americium too high and the empty ones too low, so the real gap may be much wider than r²SCAN's, as it was by 1.5 to 2 eV in our tests of three dioxides.", "With spin–orbit coupling a gap in r²SCAN is usually too narrow, so it needn't be nearer the real one than the gap without.", "r²SCAN can choose the wrong magnetic order, or give one to a crystal that really has none."], "caution": "The crystal's structure or ground state is in some doubt; see the notes after the results.", "structure": {"cell": {"a": 6.458, "b": 6.509, "c": 6.681, "alpha": 99.35, "beta": 97.77, "gamma": 100.09}, "sites": [["Am", "2i", 0.2954, 0.1351, 0.6007], ["Am", "2i", 0.3879, 0.7017, 0.8679], ["Zr", "1a", 0, 0, 0], ["Zr", "2i", 0.1498, 0.5979, 0.3289], ["O", "2i", 0.0036, 0.6823, 0.8723], ["O", "2i", 0.0762, 0.8976, 0.293], ["O", "2i", 0.168, 0.4364, 0.5761], ["O", "2i", 0.3091, 0.0591, 0.9394], ["O", "2i", 0.3992, 0.8111, 0.5603], ["O", "2i", 0.4125, 0.5868, 0.1847]], "relaxed_in": "r²SCAN", "starting_structure": "a guess, made by putting other elements into another crystal's structure, with its cell estimated from like compounds, by learned potentials and a fit to DFT's volumes"}, "values": {"filled_shells": {"Am 6d": {"electrons_per_atom": 1.1, "centre_eV": -4.83, "lower_mark_eV": -6.0, "upper_mark_eV": -3.2}, "Am 5f": {"electrons_per_atom": 6.2, "centre_eV": -0.73, "lower_mark_eV": -2.7, "upper_mark_eV": -0.2}, "Zr 4d": {"electrons_per_atom": 1.7, "centre_eV": -5.14, "lower_mark_eV": -6.0, "upper_mark_eV": -3.5}, "O 2p": {"electrons_per_atom": 4.8, "centre_eV": -4.25, "lower_mark_eV": -5.8, "upper_mark_eV": -2.9}}, "shares_within_0.3_eV_of_the_valence_band_top_percent": {"Am 5f": 88, "O 2p": 9, "Am 6d": 1, "Zr 4d": 1, "the rest": 1}, "shares_within_0.3_eV_of_the_conduction_band_bottom_percent": {"Am 5f": 83, "O 2p": 8, "Am 6d": 3, "Zr 4d": 3, "the rest": 2}, "shares_of_the_highest_filled_state_percent": {"Am 5f": 85, "O 2p": 12, "Am 6d": 1, "Zr 4d": 1, "the rest": 1}, "shares_of_the_lowest_empty_state_percent": {"Am 5f": 82, "O 2p": 6, "Zr 4d": 5, "Am 6d": 4, "the rest": 3}}, "ground_state": {"method": "r²SCAN", "program": "our DFT code", "energy_above_hull_meV_per_atom": 15, "magnetic_order": "antiferromagnetic"}, "notes_on_the_results": {"notes": ["The remaining notes are on the crystal's structure and ground state.", "The ground state's band edges weren't searched for again with spin–orbit coupling, so its gap with that may be too wide."]}, "run_times": {"this_property": ["Our DFT code, r²SCAN single point with density of states (38 atoms, 4×4×4 k-mesh, 7×7×7 k-mesh for the density of states, spin-polarised): 2.3 min on 16 vCPUs (AMD EPYC)."]}}